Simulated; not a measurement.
{"formula": "Ca3Cu2O5", "space_group": "Immm", "property": "surface energy and band edges", "of": {"face": "(1 1 0)", "terminations": ["2 O, with Ca3Cu2O3 at 1.23 Å beneath it as cut", "Ca3Cu2O3, with 2 O at 1.23 Å beneath it as cut"]}, "method": {"name": "r²SCAN on a slab", "program": "dft"}, "notes": ["The cut breaks 20.3 Ca–O (2.43 to 2.49 Å) and 4.1 Cu–O (1.90 Å) bonds per nm², for the two new faces together.", "The slab's two sides differ, so its energy and stress are their means, and any pair of numbers is in the order of the terminations.", "The slab is bare and stoichiometric. A learned potential (PET-OMat) chose its cut and starting positions, from which r²SCAN relaxed it, with its middle held.", "The remaining notes are on the crystal's structure and ground state.", "r²SCAN can choose the wrong magnetic order, or give one to a crystal that really has none."], "caution": "Some of these results are doubtful; see the notes after them.", "values": {"mean_surface_energy_J_per_m2": null, "ionisation_energy_eV": null, "electron_affinity_eV": null}, "structure": {"cell": {"a": 3.215, "b": 3.801, "c": 19.801}, "sites": [["Ca", "2a", 0, 0, 0], ["Ca", "4i", 0, 0, 0.188], ["Cu", "4i", 0, 0, 0.4024], ["O", "2c", 0.5, 0.5, 0], ["O", "4i", 0, 0, 0.3046], ["O", "4j", 0.5, 0, 0.0961]], "relaxed_in": "r²SCAN", "starting_structure": "a calculated one, made by putting other elements into a structure from the Materials Project or the Crystallography Open Database and relaxing it with the learned potential PET-OMat", "slab": {"atoms": 100, "thickness_A": 24.5, "surface_cell": {"a": 4.98, "b": 10.21, "gamma": 104.1}}}, "ground_state": {"method": "r²SCAN", "program": "dft", "energy_above_hull_meV_per_atom": 4, "magnetic_order": "antiferromagnetic"}, "notes_on_the_results": {"notes": ["The slab, or the cell that it's set against, may not have kept the crystal's state of spins and orbitals, since the slab has under a quarter of that cell's gap. So its figures are unreliable, and none is given as a value.", "The remaining notes are on the crystal's structure and ground state.", "Without a U, the gap in r²SCAN of a compound with moments on an open d shell can be several times too narrow."], "on_the_method": {"known_error": "None applies, since it gives no value."}}, "run_times": {"this_property": ["The learned potential PET-OMat, first guess at the structure, which DFT may not use (20 atoms): 13 s on 4 vCPUs (AMD EPYC).", "The learned potential PET-OMat, screening and relaxations of candidate slabs, 4 runs: from 60 s (at most 96 atoms, 1 face) to 5.2 min (at most 200 atoms, 5 faces) on 16 vCPUs, summing to 10 min.", "r²SCAN relaxation in a fixed cell, 8 runs (spin-polarised, cell with vacuum): from 41 s (40 atoms, 25 k-points, 4 steps) to 6.0 min (100 atoms, 15 k-points, 4 steps) on 16 vCPUs (AMD EPYC), summing to 24 min.", "r²SCAN single point, 16 runs (spin-polarised): from 15 s (20 atoms, 126 k-points) to 8.0 min (100 atoms, 18 k-points, cell with vacuum) on 16 vCPUs (AMD EPYC), summing to 34 min.", "r²SCAN single point with band energies, 5 runs (spin-polarised): from 14 s (20 atoms, 108 k-points, bands at 1 k-point) to 13 min (100 atoms, 18 k-points, bands at 22 k-points, cell with vacuum) on 16 vCPUs (AMD EPYC), summing to 33 min.", "r²SCAN single point with band energies (20 atoms, 40 k-points, bands at 1 k-point, spin-polarised): 16 s on 4 vCPUs (AMD EPYC).", "HSE06 single point with band energies (20 atoms, 40 k-points, bands at 9 k-points, spin-polarised): 79 s on 16 vCPUs (AMD EPYC).", "HSE06 single point (40 atoms, 16 k-points, spin-polarised, cell with vacuum): 56 min on 16 vCPUs (AMD EPYC).", "HSE06 single point, unfinished, 3 runs (60 atoms, spin-polarised, cell with vacuum): from 5.0 h (6 k-points) to 6.7 h (8 k-points) on 16 vCPUs (AMD EPYC), summing to 17 h.", "HSE06 single point, with its SCF unconverged (60 atoms, 8 k-points, spin-polarised, cell with vacuum): 19 min on 16 vCPUs (AMD EPYC).", "Together these used 314 vCPU-hours.", "These runs were for 4 cuts of its faces together."]}}